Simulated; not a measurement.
{"formula": "Ru2SiB2", "space_group": "I4/mmm", "property": "orbital make-up of the electronic states", "method": {"name": "r²SCAN, with Löwdin's projections of the states", "program": "our DFT code", "known_error": "In our tests on 61 crystals, our DFT code and VASP agreed within 0.05 eV on a centre and 1 point on a share nine times in ten, but another choice of orbitals often changes a share by 10 to 60% of itself, and typically moves a centre by 0.1 eV, or by 0.3 for an early metal's d and 0.7 for a metal's p."}, "notes": ["Our DFT code projects the states on free atoms' orbitals, made orthogonal by Löwdin's method, and our own script averages over energy, so counts and shares are approximate.", "A shell's centre is the mean energy of the middle 80% of its filled states, over all its element's atoms, and its marks are the means around their 10% and 90% points. Its count includes its share of the bonds, so a formally empty shell has one too.", "Energies are from the Fermi level, and states are counted down to −12 eV, or −17 for Si 3p and B 2p. A shell may have gaps between its marks, so its centre is a mean and needn't be a level. Weight in a distant band can pull a mark far out, and the centre too.", "Densities of states are of both spins, and are converged to about 5%, except beside narrow peaks and in dips. Those at the Fermi level are averaged over about 0.1 eV, so beside a steep edge they take in its tail.", "The rest of the states lies in shells that aren't named, such as most elements' outer s, or in no orbital, as between the atoms. Most metals' empty p shells aren't projected on, so their neighbours' counts and shares take in part of that weight."], "values": {"filled_shells": {"Ru 4d": {"electrons_per_atom": 7.3, "centre_eV": -4.21, "lower_mark_eV": -7.7, "upper_mark_eV": -2.0}, "Si 3p": {"electrons_per_atom": 2.6, "centre_eV": -5.49, "lower_mark_eV": -9.2, "upper_mark_eV": -2.5}, "B 2p": {"electrons_per_atom": 2.3, "centre_eV": -5.66, "lower_mark_eV": -10.7, "upper_mark_eV": -2.5}}, "states_at_the_fermi_level_per_eV_per_atom": 0.17, "mean_states_per_eV_per_atom_in_ranges_from_the_fermi_level": {"−1.5 to 0 eV": 0.12, "−0.3 to 0 eV": 0.073, "0 to 0.3 eV": 0.25, "0 to 1.5 eV": 0.41}, "shares_at_the_fermi_level_percent": {"Ru 4d": 44, "B 2p": 27, "Si 3p": 20, "the rest": 10}, "states_at_the_fermi_level_per_eV_per_atom_of_its_element": {"Ru 4d": 0.19, "Si 3p": 0.17, "B 2p": 0.12}}, "structure": {"cell": {"a": 2.893, "c": 12.341}, "sites": [["Ru", "4e", 0, 0, 0.383], ["Si", "2a", 0, 0, 0], ["B", "4d", 0, 0.5, 0.25]], "relaxed_in": "r²SCAN", "starting_structure": "a calculated one from the Alexandria database"}, "ground_state": {"method": "r²SCAN", "program": "our DFT code", "energy_above_hull_meV_per_atom": 0, "magnetic_order": "none"}, "notes_on_the_results": {"notes": ["Within 1.5 eV of the Fermi level the density of states, per eV and atom and averaged over about 0.1 eV, is highest (0.58) at +0.80 eV. Within 1.5 eV of the Fermi level it is lowest (0.049) at −0.25 eV."]}, "run_times": {"this_property": ["Our DFT code, r²SCAN single point with density of states (5 atoms, 13×13×13 k-mesh, 23×23×23 k-mesh for the density of states): 9 s on 16 vCPUs (AMD EPYC)."]}}